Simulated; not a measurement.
{"formula": "Sr3Mo2O7", "space_group": "Immm", "property": "magnetic moments under pressure", "method": {"name": "r²SCAN+U (U = 2.7 eV on Mo), from cells of slightly less and more volume with the shape and atoms relaxed, at 0 K", "program": "dft", "known_error": "In our tests of r²SCAN on three strongly magnetic metals, the net moment's fall with pressure was within 12% of the measured one in two of them, but three times too small in YFe₂, and in 29 crystals whose d ln m/d ln V was 1 or more, another meta-GGA found no magnetic order in half, and typically differed by a factor of two in the rest."}, "notes": ["The remaining notes are on the crystal's structure and ground state.", "r²SCAN+U can choose the wrong magnetic order, or give one to a crystal that really has none.", "With a U, an order of the d orbitals can distort a crystal far more than it really does."], "caution": "The crystal's structure or ground state is in some doubt; see the notes after the results.", "structure": {"cell": {"a": 3.899, "b": 4.048, "c": 20.863}, "sites": [["Sr", "2a", 0, 0, 0], ["Sr", "4i", 0, 0, 0.1868], ["Mo", "4i", 0, 0, 0.4016], ["O", "2c", 0.5, 0.5, 0], ["O", "4i", 0, 0, 0.3028], ["O", "4j", 0.5, 0, 0.0974], ["O", "4j", 0.5, 0, 0.4024]], "relaxed_in": "r²SCAN+U (U = 2.7 eV on Mo)", "starting_structure": "a calculated one from the Materials Project"}, "values": {"log_moment_slope_with_log_volume": 0.62, "hydrostatic_bulk_modulus_GPa": 154}, "ground_state": {"method": "r²SCAN+U", "program": "dft", "energy_above_hull_meV_per_atom": 19, "magnetic_order": "antiferromagnetic", "kind_of_order_is_decided_in_this_method": false}, "notes_on_the_results": {"notes": ["With 2% less and more volume (steps of 0.02 in ln V), and the shape and atoms relaxed, in the same magnetic order, the pressure changes by +3.22 and −2.93 GPa, which is a bulk modulus of 154 GPa. Each 1% of volume changes a by 0.27%, b by 0.35% and c by 0.38%.", "The integral of the spin density's size, which is 0.34 μB per atom, changes by −1.24% when squeezed and by +1.23% when stretched, so d ln m/d ln V is 0.62.", "The remaining notes are on the crystal's structure and ground state.", "The crystal's relaxation began in space group I4/mmm with 12 atoms in the primitive cell, and didn't keep that symmetry.", "Another structure of this formula, one built by analogy in space group P1, lies 18 meV per atom below the crystal.", "The magnetic order is in doubt, since the runs that ranked the orders may have filled the orbitals differently.", "The crystal comes out as a metal with its U, which suits insulators: a U favours moments, and an order of charges or orbitals that would open a gap can be missed."]}, "run_times": {"this_property": ["r²SCAN+U relaxation in a fixed cell, 7 runs (24 atoms, 320 k-points, spin-polarised): from 45 s (2 steps) to 2.1 min (5 steps) on 16 vCPUs (AMD EPYC), summing to 8.0 min."]}}